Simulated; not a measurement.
{"formula": "KLi2PSe4", "space_group": "I-42m", "property": "band gap under pressure", "method": {"name": "r²SCAN+rVV10, from cells of slightly less and more volume with the shape and atoms relaxed, at 0 K", "program": "dft", "known_error": "In our tests of r²SCAN on nine mostly stiff crystals without moments, the gap's dE/d ln V was on average 1.0 eV from the measured one and its dE/dP 7 meV per GPa, though a soft crystal's error per GPa can be many times that."}, "notes": ["The remaining notes are on the crystal's structure and ground state.", "The gap in r²SCAN+rVV10 is typically 20 to 30% too narrow, by our tests."], "structure": {"cell": {"a": 6.828, "c": 8.338}, "sites": [["K", "2a", 0, 0, 0], ["Li", "4d", 0, 0.5, 0.25], ["P", "2b", 0, 0, 0.5], ["Se", "8i", 0.1886, 0.1886, 0.3496]], "relaxed_in": "r²SCAN+rVV10", "starting_structure": "a calculated one from the Alexandria database"}, "values": {"gap_slope_with_pressure_meV_per_GPa": -92.2, "gap_slope_with_log_volume_eV": 2.52, "least_direct_gap_slope_with_log_volume_eV": 2.52, "hydrostatic_bulk_modulus_GPa": 27.3}, "ground_state": {"method": "r²SCAN+rVV10", "program": "dft", "energy_above_hull_meV_per_atom": 0, "band_gap_eV": 1.7, "magnetic_order": "none"}, "notes_on_the_results": {"notes": ["With 2% less and more volume (steps of 0.02 in ln V), and the shape and atoms relaxed, the pressure changes by +0.57 and −0.52 GPa, which is a bulk modulus of 27.3 GPa. Each 1% of volume changes a by 0.22% and c by 0.57%.", "The r²SCAN+rVV10 gap changes by −50 meV when squeezed and by +51 meV when stretched, so dE/d ln V is 2.52 eV and dE/dP is −92.2 meV per GPa.", "The gap stays direct, so the least direct gap has nearly the same slope."]}, "run_times": {"this_property": ["r²SCAN+rVV10 relaxation in a fixed cell, 5 runs (8 atoms, 192 k-points): from 9 s (1 step) to 13 s (3 steps) on 16 vCPUs (Intel Xeon), summing to 56 s.", "r²SCAN+rVV10 single point with band energies, 3 runs (8 atoms, 75 k-points, bands at 37 k-points): 17 to 18 s each on 4 vCPUs (Intel Xeon), summing to 52 s.", "Together these used 18 vCPU-minutes."]}}